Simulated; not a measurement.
{"formula": "Ca2CoNi3Ge4", "space_group": "P-4m2", "property": "magnetic ground state among collinear orders", "method": {"name": "r²SCAN", "program": "dft", "known_error": "On metals of V to Ni other than oxides and halides in our tests, it told rightly whether a magnet has a net moment or is an antiferromagnet in 82 of 96, made strong magnets' net moments 14% too large on average, and gave moments to 13 of 22 that have no magnetic order. Its competing phases and elements may have used any of our builds. Put on one zero, their energies agreed within 0.13 meV per atom in nine of ten, but about one magnetic run in fifty ended in another state."}, "notes": ["The moments are spins alone, and a site's is that within a sphere whose radius is about 0.4 of its atom's shortest bond.", "r²SCAN puts the magnetic metals Cr, Fe and Co too low in energy beside many of their compounds, so one that has been made can seem unstable, most of all where that element is among its competing phases.", "Plain r²SCAN's moments in the antiferromagnetic metals that we tested were about right where the measured ones are large, but 1 to 2 μB too high where those are about 2 μB or less. Plain r²SCAN also gives moments, small or large, to many metals that have no magnetic order."], "caution": "Some of these results are doubtful; see the notes after them.", "values": {"magnetic_order": "antiferromagnetic", "kind_of_order_is_decided_in_this_method": true, "net_moment_μB_per_formula_unit": 0.0, "site_moments_μB": {"Co": [1.3, -1.3]}, "list_of_orders": [{"order": "the ground state's order (spins opposed in all of the Co–Co pairs at 4.06 Å and all at 9.74 Å)", "energy_meV_per_magnetic_atom": -25}, {"order": "spins opposed in all of the Co–Co pairs at 4.06 Å and none at 9.74 Å", "energy_meV_per_magnetic_atom": -21}, {"order": "spins opposed in all of the Co–Co pairs at 4.06 Å and half at 9.74 Å", "energy_meV_per_magnetic_atom": -20}, {"order": "parallel spins", "energy_meV_per_magnetic_atom": 0}]}, "structure": {"cell": {"a": 4.061, "c": 9.764}, "sites": [["Ca", "2g", 0, 0.5, 0.2488], ["Co", "1a", 0, 0, 0], ["Ni", "1b", 0.5, 0.5, 0], ["Ni", "2g", 0, 0.5, 0.6278], ["Ge", "1c", 0.5, 0.5, 0.5], ["Ge", "1d", 0, 0, 0.5], ["Ge", "2g", 0, 0.5, 0.8744]], "relaxed_in": "r²SCAN", "starting_structure": "a calculated one from the Alexandria database"}, "ground_state": {"method": "r²SCAN", "program": "dft", "energy_above_hull_meV_per_atom": 29}, "notes_on_the_results": {"notes": ["By their coarse meshes of k-points, the list's energies can be several meV off.", "The crystal lies 29 meV per atom above another structure of this formula, one from our own calculations in space group P-4m2 too but with its atoms arranged differently.", "Spins are opposed in all of the Co–Co pairs at 4.06 Å and in none at 5.74 Å. The spins form alternating (111) layers, 2.8 Å apart.", "This is the lowest state found from eight collinear starts. The list's distances and energies, per Co, are from rougher runs with fewer k-points, on the structure relaxed from parallel spins. With the two compared states relaxed and with the full k-points, this state lies 27 meV per Co below parallel spins. The list leaves out further states, from +2.7 up."]}}